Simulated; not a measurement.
{"material": "amorphous SiO₂/largely crystalline HfO₂ with an oxide layer of 50% C and 50% Ca", "family": "dipole layers between amorphous silica and largely crystalline hafnia", "design": {"dopant": "C", "codopant": "Ca", "share": 50}, "added_cations_1e14_per_cm2": {"C": 3.63, "Ca": 3.63}, "method": "Learned potentials made this structure. NEP89 quenched the two films, and PET-MAD relaxed them, and then, with every mass set to 25 u, melted the middle of the stack at 5000 K, held it at 3200 K for 4.5 ps, cooled it to 1400 K in 9 ps and then to 100 K, and relaxed it. r²SCAN at 500 eV (PAW, Γ point, dipole correction) then relaxed it for up to 12 steps, towards 0.12 eV/Å. Atoms tagged 0 stayed where the potentials put them, and those tagged 2 moved as one body. The undoped stacks' and crystalline oxides' values were calculated beforehand in the DFT code, with the same PAW files. A threshold shift is the vacuum step of a blank, which is the same stack with a layer of HfO₂, less this stack's. In trials with C alone, no chain of bonds joined the silica to the hafnia in 12 of 16 cells. The shift of such a cell is that of two separate faces with the oxide between them, and not of a bonded gate stack. About half of the carbon was free CO₂.", "check_against_measurements": "This method missed its check: for six elements, differences between mean shifts were 0.32 V off, where 0.25 was allowed and predicting no change gives 0.44. That supports a large change's direction, and not its size. The other quantities are unchecked. No measured shift was compared for C. No measured shift was compared for Ca.", "limits": "There is no silicon channel, gate metal or fixed charge, and the layer was put at the interface by hand. The potentials have no explicit long-range electrostatics. PET-MAD's energies favour large dipoles more than r²SCAN's do, so it probably exaggerates differences between layers. The slab's free faces can set its gap. The melt's height is fixed by an assumed volume for each oxide, which the added thickness mostly repeats.", "note": "This is one small glass. Its step scatters from glass to glass by 0.6 to 1.2 V, depending on the layer, so only the mean of many is a prediction. A state's shares are as the DFT code divides it among the atoms, and another division would give other shares.", "zero_of_the_shifts": "The blank only adds HfO₂ to HfO₂, which should shift nothing, yet its vacuum step lies 0.26 ± 0.05 V from that of the stack with no layer, for an unknown cause. So the zero of these shifts is unsure by about that much, and those from the blank were mostly more negative than the measured ones.", "threshold_shift_of_all_cells_V": {"mean": -0.777, "standard_error": 0.092, "cells": 124, "mean_from_the_stack_with_no_layer": -0.517}, "r2SCAN": {"vacuum_step_hafnia_less_silica_eV": -1.67, "slab_gap_eV": 3.687, "highest_filled_state_shares": {"O": 0.95, "Si": 0.0, "Hf": 0.05, "C": 0.0, "Ca": 0.01}, "lowest_empty_state_shares": {"O": 0.41, "Si": 0.0, "Hf": 0.59, "C": 0.0, "Ca": 0.0}, "threshold_shift_V": -0.005, "largest_force_left_eV_per_angstrom": 0.116, "dopants": {"C": {"effective_coordination_number": 2.94, "oxygen_bond_angstrom": 1.28, "share_of_its_oxygens_on_Si": 0.08, "share_of_its_oxygens_on_Hf": 0.67}, "Ca": {"effective_coordination_number": 4.97, "oxygen_bond_angstrom": 2.364, "share_of_its_oxygens_on_Si": 0.48, "share_of_its_oxygens_on_Hf": 0.57}}, "Si_O_Si_bridges": 42, "oxygens_on_one_Si": 12, "O_O_bonds": 0}, "structure_from_the_learned_potentials": {"cell_angstrom": [10.5, 10.5, 30.0], "elements": "O O O Si O O O Si Si Si O O O O Si O O O O O O O O O O Si Si O O O Si Si O Si O O Si O O O Si Si Si O Si O O Si O O O O O O O O Si O Si O O Si Si O Si O Si Si O Si O O O Hf O O Hf O O Hf O O O Hf O O Hf Hf Hf O O Hf Hf O O O Hf Hf O O O O O O O Hf O Hf Hf Hf O O O O O O O Hf O O Hf O O Hf O Hf O O O Hf Hf O Hf O O O O O O O O Hf Hf O O O O O O O O O C O O Ca C Ca O Ca O C Ca C", "tags": "10011101101011011000001010011010111000100000101001110010001011000011011122122111111212222111221121222212211112121222111122112111111121211222212111111111111111111111", "positions_angstrom": [[0.943, 6.515, 13.686], [8.244, 7.063, 5.416], [1.873, 1.411, 7.235], [3.351, 3.733, 11.818], [3.54, 4.85, 12.934], [2.55, 6.788, 10.464], [1.326, 9.439, 7.504], [7.921, 6.212, 11.29], [9.674, 2.621, 9.839], [7.905, 9.722, 8.711], [3.525, 2.562, 19.657], [9.821, 8.393, 6.694], [9.478, 6.596, 11.558], [2.473, 2.511, 12.435], [4.308, 3.884, 6.624], [0.436, 0.902, 12.766], [4.823, 3.307, 11.04], [9.495, 9.501, 9.041], [7.973, 9.884, 5.5], [5.726, 4.216, 5.901], [7.394, 2.097, 5.768], [3.8, 10.243, 7.729], [0.108, 3.596, 12.916], [7.485, 3.846, 7.817], [7.481, 5.822, 9.743], [7.238, 3.66, 6.205], [0.405, 1.994, 6.984], [0.575, 2.396, 10.634], [7.82, 4.954, 12.349], [1.698, 5.361, 7.971], [6.964, 10.451, 14.027], [2.68, 9.256, 8.352], [2.742, 4.117, 10.342], [3.094, 8.291, 10.957], [8.416, 2.024, 10.599], [7.784, 0.582, 7.83], [1.443, 4.853, 6.44], [3.001, 4.612, 5.93], [4.337, 2.925, 14.495], [8.394, 4.509, 5.426], [8.338, 4.94, 8.675], [3.43, 1.327, 7.625], [1.965, 6.646, 8.91], [0.536, 7.417, 8.967], [6.253, 8.869, 11.321], [4.382, 4.26, 8.228], [9.434, 4.228, 9.627], [0.031, 8.687, 8.097], [7.431, 8.528, 7.673], [2.508, 9.467, 9.957], [4.717, 8.488, 10.966], [6.317, 9.846, 12.649], [0.649, 3.451, 6.348], [0.347, 5.81, 5.637], [6.985, 9.622, 10.052], [4.195, 2.248, 6.537], [9.213, 5.822, 5.952], [9.158, 5.789, 7.579], [5.467, 2.127, 15.393], [9.852, 1.128, 6.104], [6.445, 1.539, 14.167], [0.85, 2.354, 12.192], [8.248, 0.815, 6.277], [3.086, 7.684, 8.291], [8.273, 8.459, 6.257], [10.147, 2.132, 8.38], [3.871, 4.52, 14.521], [3.997, 3.421, 9.551], [3.798, 1.894, 9.097], [10.116, 0.225, 13.977], [2.524, 8.585, 12.421], [6.995, 7.483, 11.685], [9.178, 1.08, 22.308], [5.255, 9.917, 23.009], [8.321, 2.215, 19.69], [3.981, 2.774, 24.207], [5.454, 6.238, 22.696], [0.759, 10.228, 20.534], [9.445, 7.951, 21.858], [2.51, 4.111, 20.363], [2.125, 0.601, 18.382], [1.136, 6.618, 20.646], [6.161, 3.048, 16.521], [2.874, 7.8, 23.953], [1.478, 4.599, 18.706], [1.086, 4.45, 22.514], [5.348, 2.704, 22.666], [7.808, 1.038, 23.844], [0.417, 6.447, 22.496], [3.583, 9.557, 17.703], [5.928, 2.621, 20.555], [5.572, 9.773, 17.138], [2.634, 4.453, 23.816], [3.435, 9.755, 24.402], [8.942, 3.84, 22.067], [7.12, 6.896, 21.56], [0.016, 2.648, 22.773], [7.784, 3.983, 20.313], [6.054, 8.186, 23.498], [6.903, 6.025, 24.194], [3.841, 4.358, 22.171], [6.369, 4.423, 22.289], [0.3, 5.927, 16.607], [8.768, 9.559, 23.807], [1.18, 8.395, 23.044], [2.508, 5.439, 17.184], [6.602, 8.682, 18.45], [6.893, 0.732, 20.231], [5.289, 2.985, 18.501], [8.029, 7.659, 23.368], [10.468, 1.417, 15.104], [9.177, 2.707, 24.326], [4.922, 7.684, 16.545], [1.503, 2.783, 24.379], [1.605, 6.209, 24.257], [1.158, 0.792, 22.838], [0.265, 9.328, 14.359], [10.434, 6.298, 18.795], [0.292, 2.278, 17.088], [9.203, 5.463, 15.049], [10.266, 9.888, 22.245], [3.908, 7.828, 22.295], [3.367, 9.503, 20.359], [2.838, 7.587, 20.055], [6.192, 0.094, 24.584], [1.829, 8.157, 14.155], [6.193, 9.46, 21.085], [3.908, 8.719, 14.826], [4.077, 4.417, 17.693], [2.502, 0.731, 20.453], [9.931, 5.431, 13.105], [9.209, 0.711, 16.838], [7.94, 4.351, 23.692], [8.712, 5.746, 17.183], [6.472, 0.976, 22.28], [1.989, 7.168, 18.296], [9.342, 7.847, 18.961], [6.702, 2.79, 24.175], [9.333, 6.084, 23.704], [3.858, 0.978, 22.331], [4.059, 6.066, 24.215], [7.722, 8.272, 20.049], [2.734, 1.174, 23.977], [1.961, 10.26, 16.347], [3.759, 5.891, 20.152], [8.547, 0.12, 13.705], [5.877, 0.889, 18.492], [5.008, 5.449, 15.04], [6.532, 4.509, 18.835], [2.484, 4.374, 15.414], [2.88, 7.082, 15.777], [1.256, 2.506, 20.904], [2.553, 10.278, 17.454], [8.562, 10.091, 20.218], [4.592, 1.007, 16.153], [6.307, 5.54, 16.767], [9.563, 5.697, 16.252], [10.055, 0.954, 19.022], [9.292, 5.132, 19.838], [2.304, 2.003, 15.702], [6.654, 9.751, 15.431], [10.098, 1.463, 16.414], [7.02, 2.851, 11.996], [3.966, 7.833, 15.719]]}, "structure_after_r2SCAN": {"cell_angstrom": [10.5, 10.5, 30.0], "elements": "O O O Si O O O Si Si Si O O O O Si O O O O O O O O O O Si Si O O O Si Si O Si O O Si O O O Si Si Si O Si O O Si O O O O O O O O Si O Si O O Si Si O Si O Si Si O Si O O O Hf O O Hf O O Hf O O O Hf O O Hf Hf Hf O O Hf Hf O O O Hf Hf O O O O O O O Hf O Hf Hf Hf O O O O O O O Hf O O Hf O O Hf O Hf O O O Hf Hf O Hf O O O O O O O O Hf Hf O O O O O O O O O C O O Ca C Ca O Ca O C Ca C", "tags": "10011101101011011000001010011010111000100000101001110010001011000011011122122111111212222111221121222212211112121222111122112111111121211222212111111111111111111111", "positions_angstrom": [[0.998, 6.448, 13.654], [8.244, 7.063, 5.416], [1.873, 1.411, 7.235], [3.36, 3.703, 11.802], [3.543, 4.833, 12.9], [2.557, 6.767, 10.455], [1.326, 9.439, 7.504], [7.946, 6.196, 11.284], [9.69, 2.618, 9.833], [7.905, 9.722, 8.711], [3.549, 2.494, 19.578], [9.821, 8.393, 6.694], [9.506, 6.575, 11.534], [2.496, 2.468, 12.422], [4.308, 3.884, 6.624], [0.474, 0.824, 12.67], [4.832, 3.298, 11.021], [9.495, 9.501, 9.041], [7.973, 9.884, 5.5], [5.726, 4.216, 5.901], [7.394, 2.097, 5.768], [3.8, 10.243, 7.729], [0.135, 3.531, 12.887], [7.485, 3.846, 7.817], [7.485, 5.82, 9.739], [7.238, 3.66, 6.205], [0.405, 1.994, 6.984], [0.61, 2.383, 10.593], [7.852, 4.927, 12.322], [1.698, 5.361, 7.971], [7.016, 10.396, 13.957], [2.68, 9.256, 8.352], [2.737, 4.094, 10.336], [3.112, 8.267, 10.94], [8.45, 2.018, 10.614], [7.784, 0.582, 7.83], [1.443, 4.853, 6.44], [3.001, 4.612, 5.93], [4.452, 2.888, 14.355], [8.394, 4.509, 5.426], [8.338, 4.94, 8.675], [3.43, 1.327, 7.625], [1.965, 6.646, 8.91], [0.536, 7.417, 8.967], [6.26, 8.832, 11.297], [4.382, 4.26, 8.228], [9.44, 4.222, 9.622], [0.031, 8.687, 8.097], [7.431, 8.528, 7.673], [2.522, 9.457, 9.961], [4.733, 8.435, 10.936], [6.304, 9.817, 12.612], [0.649, 3.451, 6.348], [0.347, 5.81, 5.637], [6.982, 9.607, 10.042], [4.195, 2.248, 6.537], [9.213, 5.822, 5.952], [9.158, 5.789, 7.579], [5.524, 2.07, 15.301], [9.852, 1.128, 6.104], [6.54, 1.491, 14.113], [0.877, 2.297, 12.146], [8.248, 0.815, 6.277], [3.086, 7.684, 8.291], [8.273, 8.459, 6.257], [10.147, 2.132, 8.38], [3.943, 4.467, 14.458], [3.997, 3.418, 9.542], [3.798, 1.894, 9.097], [10.154, 0.139, 13.877], [2.547, 8.55, 12.407], [7.026, 7.468, 11.684], [9.184, 1.012, 22.214], [5.261, 9.849, 22.915], [8.363, 2.154, 19.608], [3.987, 2.706, 24.113], [5.46, 6.17, 22.603], [0.786, 10.162, 20.451], [9.446, 7.888, 21.763], [2.525, 4.035, 20.282], [2.145, 0.506, 18.285], [1.167, 6.557, 20.564], [6.188, 2.98, 16.449], [2.88, 7.732, 23.859], [1.499, 4.532, 18.63], [1.092, 4.382, 22.42], [5.354, 2.636, 22.572], [7.814, 0.97, 23.751], [0.422, 6.379, 22.402], [3.626, 9.496, 17.598], [5.959, 2.544, 20.458], [5.614, 9.703, 17.047], [2.64, 4.385, 23.722], [3.441, 9.687, 24.308], [8.956, 3.772, 21.982], [7.128, 6.815, 21.461], [0.022, 2.581, 22.68], [7.817, 3.914, 20.226], [6.059, 8.118, 23.404], [6.909, 5.957, 24.1], [3.846, 4.29, 22.077], [6.374, 4.355, 22.196], [0.339, 5.848, 16.508], [8.774, 9.491, 23.713], [1.186, 8.327, 22.95], [2.542, 5.354, 17.111], [6.647, 8.617, 18.356], [6.929, 0.661, 20.141], [5.321, 2.919, 18.426], [8.035, 7.591, 23.274], [10.501, 1.35, 14.989], [9.183, 2.64, 24.232], [4.983, 7.603, 16.487], [1.509, 2.715, 24.285], [1.61, 6.141, 24.164], [1.164, 0.724, 22.744], [0.305, 9.256, 14.296], [10.462, 6.238, 18.708], [0.381, 2.213, 16.962], [9.205, 5.436, 14.974], [10.271, 9.82, 22.151], [3.914, 7.76, 22.201], [3.416, 9.447, 20.266], [2.876, 7.519, 19.978], [6.198, 0.027, 24.49], [1.875, 8.093, 14.133], [6.248, 9.389, 21.0], [3.974, 8.63, 14.766], [4.121, 4.37, 17.646], [2.533, 0.654, 20.357], [9.984, 5.385, 13.055], [9.264, 0.671, 16.744], [7.946, 4.283, 23.598], [8.758, 5.68, 17.12], [6.477, 0.908, 22.186], [2.034, 7.096, 18.213], [9.395, 7.792, 18.876], [6.708, 2.722, 24.081], [9.339, 6.016, 23.61], [3.864, 0.91, 22.237], [4.065, 5.998, 24.122], [7.762, 8.199, 19.958], [2.739, 1.106, 23.883], [2.009, 10.193, 16.233], [3.799, 5.832, 20.081], [8.59, 0.022, 13.596], [5.909, 0.817, 18.396], [5.074, 5.404, 14.966], [6.579, 4.431, 18.747], [2.573, 4.261, 15.357], [2.95, 6.983, 15.716], [1.28, 2.436, 20.819], [2.59, 10.207, 17.352], [8.6, 10.024, 20.122], [4.619, 0.944, 16.02], [6.357, 5.482, 16.707], [9.595, 5.641, 16.173], [10.091, 0.888, 18.923], [9.316, 5.089, 19.771], [2.354, 1.902, 15.498], [6.722, 9.698, 15.365], [10.158, 1.409, 16.304], [7.032, 2.83, 11.991], [4.033, 7.736, 15.653]]}, "run_times": ["melt and quench of 2 cells with the learned potential PET-MAD, 64 runs (164 atoms): 2,156 to 4,932 s each on 4 vCPUs (AMD EPYC, Intel Xeon).", "r²SCAN relaxation, 125 runs (164 atoms): 141 to 1,114 s each on 16 vCPUs (AMD EPYC, Intel Xeon).", "HSE06 single point, 4 runs (164 atoms): 451 to 696 s each on 16 vCPUs (AMD EPYC)."]}